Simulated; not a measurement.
{"formula": "Rb4Mg3H10", "space_group": "Cmce", "property": "surface energy and band edges", "of": {"face": "(0 1 0)", "termination": "RbH, with Mg at 1.88 Å beneath it as cut"}, "method": {"name": "r²SCAN on a slab, with HSE06 for the band edges that are marked so", "program": "dft", "known_error": "In our tests on ten faces, ionisation energies were on average 0.4 eV off in HSE06 and 0.8 in r²SCAN, and up to 1.1 and 1.7 too low (MgO), and seven faces' affinities 0.3 and 0.4 eV off on average, and up to 0.9 and 1.2; the surface energy is untested."}, "notes": ["The cut isn't flat, but goes round some atoms.", "The cut breaks 24.9 Rb–H (2.86 to 3.34 Å) bonds per nm², for the two new faces together.", "The slab is bare and stoichiometric. A learned potential (PET-OMat) chose its cut and starting positions, from which r²SCAN relaxed it, with its middle held. A reconstruction may have been missed.", "The remaining notes are on the crystal's structure and ground state.", "The gap in r²SCAN is typically 20 to 30% too narrow, by our tests."], "values": {"surface_energy_J_per_m2": 0.23, "ionisation_energy_eV": 3.72, "electron_affinity_eV": -0.25, "ionisation_energy_hse06_eV": 4.1, "electron_affinity_hse06_eV": -0.37, "tensile_surface_stress_averaged_over_directions_N_per_m": 0.1, "outer_atoms_move_out_from_slab_middle_A": {"Rb": -0.08, "H": 0.0}}, "structure": {"cell": {"a": 6.004, "b": 14.091, "c": 13.393}, "sites": [["Rb", "8f", 0, 0.04, 0.3611], ["Rb", "8f", 0, 0.243, 0.1042], ["Mg", "4a", 0, 0, 0], ["Mg", "8f", 0, 0.1239, 0.844], ["H", "8e", 0.25, 0.3856, 0.25], ["H", "8f", 0, 0.0252, 0.1447], ["H", "8f", 0, 0.2426, 0.3554], ["H", "16g", 0.2135, 0.0988, 0.9616]], "relaxed_in": "r²SCAN", "starting_structure": "a calculated one from the Materials Project", "slab": {"atoms": 102, "thickness_A": 21.1, "surface_cell": {"a": 6.0, "b": 13.39, "gamma": 90.0}}}, "ground_state": {"method": "r²SCAN", "program": "dft", "energy_above_hull_meV_per_atom": 0, "magnetic_order": "none"}, "notes_on_the_results": {"notes": ["The slab's lowest empty level lies 0.5 eV below the crystal's conduction band. It isn't counted as a state of the face, since it is bound by under 0.7 eV, if at all, and so probably spreads into the vacuum."]}, "run_times": {"this_property": ["The learned potential PET-OMat, first guess at the structure, which DFT may not use (34 atoms): 12 s on 4 vCPUs (AMD EPYC).", "The learned potential PET-OMat, screening and relaxations of candidate slabs, 4 runs: from 97 s (at most 128 atoms, 1 face) to 7.1 min (at most 128 atoms, 11 faces) on 16 vCPUs (AMD EPYC), summing to 17 min.", "r²SCAN relaxation in a fixed cell, 6 runs (cell with vacuum): from 14 s (34 atoms, 9 k-points, 4 steps) to 61 s (102 atoms, 6 k-points, 5 steps) on 16 vCPUs (AMD EPYC), summing to 3.7 min.", "r²SCAN single point, 8 runs (cell with vacuum): from 12 s (34 atoms, 12 k-points) to 57 s (102 atoms, 6 k-points) on 16 vCPUs (AMD EPYC), summing to 3.9 min.", "r²SCAN single point, 5 runs: from 19 s (34 atoms, 30 k-points) to 31 s (68 atoms, 2 k-points, cell with vacuum) on 4 vCPUs (AMD EPYC), summing to 1.9 min.", "r²SCAN single point with band energies, 3 runs (cell with vacuum): from 55 s (102 atoms, 8 k-points, bands at 14 k-points) to 85 s (102 atoms, 6 k-points, bands at 17 k-points) on 16 vCPUs (AMD EPYC), summing to 3.4 min.", "r²SCAN single point with band energies, 2 runs (34 atoms, bands at 1 k-point): 14 s (12 k-points) and 20 s (24 k-points) on 4 vCPUs (AMD EPYC).", "HSE06 single point with band energies (34 atoms, 12 k-points, bands at 4 k-points): 26 s on 16 vCPUs (AMD EPYC).", "HSE06 single point, 3 runs (cell with vacuum): from 16 s (34 atoms, 4 k-points) to 44 s (68 atoms, 2 k-points) on 16 vCPUs (AMD EPYC), summing to 93 s.", "Together these used 8.1 vCPU-hours.", "These runs were for 3 cuts of its faces together."]}}